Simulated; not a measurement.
{"series": "Core levels after adsorption of compounds of Zr on bare amorphous InGaZnO₄", "what_changes": "the ligands", "about": "These values are gathered from the members' own records, and the series may have further members that aren't given here. A pair of members is compared in the methods that have both. The methods disagree on it if two put it in opposite orders, each by more than any stated margin, and it's otherwise too close to tell if one is within that margin. Signs are counted likewise. A percentage is null where the mean size is within the margin. Agreement between methods doesn't show that they're right.", "quantities": [{"quantity": "Zr 3d5/2 binding energy from the clean face's vacuum level, in eV", "methods_and_checks": ["Plane-wave PAW DFT in VASP 6.6.1, as the difference of total energies with and without a core hole, corrected on a surface for the hole's periodic images. Each functional takes the same structure, which r²SCAN+rVV10 in our DFT code relaxed, mostly from a learned potential's proposal. Each element's binding energies are tied to one measured line, so the functionals' agreement on their size shows little, and it's their changes between members that test them. The runs have a frozen core, and on our test molecules r²SCAN's 2p shifts of Al, Si, P and S were on average 6 to 7% larger than all-electron PySCF's, by up to 0.6 eV, and some metals' were off by as large a share or more. A small shift whose initial- and final-state parts nearly cancel can be off by a larger one. A member with unlike atoms of an element gives the sort that its note names. Unless the quantity names an element, that atom can be of another element from one member to the next, as the one that binds comes first. Outside metals each face has its own zero, its vacuum level, so a change of binding energy between faces includes that of their potentials, and spectra wouldn't show it as it stands. Members can differ in their site and coverage, and their own records have the known errors."], "members": [{"member": "ZrCl4", "note": "3d5/2 of Zr in ZrCl4, bonded to 4 Cl, and to 2 O of the surface; its sort is unchecked against measurements", "r²SCAN": 188.36, "HSE06": 188.45, "PBEsol": 187.86}, {"member": "Zr(NMe2)4", "note": "3d5/2 of Zr in Zr(NMe2)4, bonded to 4 N, and to 2 O of the surface; its own record has a doubt; its sort is unchecked against measurements", "r²SCAN": 187.41, "HSE06": 187.5, "PBEsol": 187.01}, {"member": "ZrCp(NMe2)3", "note": "3d5/2 of Zr in ZrCp(NMe2)3, bonded to 3 N and 5 C, and to O of the surface; its sort is unchecked against measurements", "r²SCAN": 186.84, "HSE06": 186.84, "PBEsol": 186.47}], "agreement": {"margin": 0.1, "all methods": {"on_each_member's_sign": {"agree": 3, "disagree": 0}, "on_each_pair's_order": {"agree": 3, "disagree": 0}}, "HSE06 against r²SCAN": {"on_each_member's_sign": {"agree": 3, "disagree": 0}, "on_each_pair's_order": {"agree": 3, "disagree": 0}, "mean_difference": 0.06, "mean_absolute_difference_as_percent_of_the_mean_size": 0.0, "mean_absolute_difference_in_changes_between_members_as_percent_of_their_mean_size": 5.9}, "PBEsol against r²SCAN": {"on_each_member's_sign": {"agree": 3, "disagree": 0}, "on_each_pair's_order": {"agree": 3, "disagree": 0}, "mean_difference": -0.423, "mean_absolute_difference_as_percent_of_the_mean_size": 0.2, "mean_absolute_difference_in_changes_between_members_as_percent_of_their_mean_size": 8.6}}}, {"quantity": "shift of the named atom's line from the free molecule's, in eV", "methods_and_checks": ["Plane-wave PAW DFT in VASP 6.6.1, as the difference of total energies with and without a core hole, corrected on a surface for the hole's periodic images. Each functional takes the same structure, which r²SCAN+rVV10 in our DFT code relaxed, mostly from a learned potential's proposal. Each element's binding energies are tied to one measured line, so the functionals' agreement on their size shows little, and it's their changes between members that test them. The runs have a frozen core, and on our test molecules r²SCAN's 2p shifts of Al, Si, P and S were on average 6 to 7% larger than all-electron PySCF's, by up to 0.6 eV, and some metals' were off by as large a share or more. A small shift whose initial- and final-state parts nearly cancel can be off by a larger one. A member with unlike atoms of an element gives the sort that its note names. Unless the quantity names an element, that atom can be of another element from one member to the next, as the one that binds comes first. Outside metals each face has its own zero, its vacuum level, so a change of binding energy between faces includes that of their potentials, and spectra wouldn't show it as it stands. Members can differ in their site and coverage, and their own records have the known errors."], "members": [{"member": "ZrCl4", "note": "3d5/2 of Zr in ZrCl4, bonded to 4 Cl, and to 2 O of the surface; counted from free ZrCl4's Zr bonded to 4 Cl; its sort is unchecked against measurements", "r²SCAN": -0.99, "HSE06": -0.9, "PBEsol": -1.09}, {"member": "Zr(NMe2)4", "note": "3d5/2 of Zr in Zr(NMe2)4, bonded to 4 N, and to 2 O of the surface; counted from free Zr(NMe2)4's Zr bonded to 4 N; its own record has a doubt; its sort is unchecked against measurements", "r²SCAN": 2.2, "HSE06": 2.28, "PBEsol": 2.08}, {"member": "ZrCp(NMe2)3", "note": "3d5/2 of Zr in ZrCp(NMe2)3, bonded to 3 N and 5 C, and to O of the surface; counted from free ZrCp(NMe2)3's Zr bonded to 3 N and 5 C; its sort is unchecked against measurements", "r²SCAN": 1.38, "HSE06": 1.44, "PBEsol": 1.28}], "agreement": {"margin": 0.1, "all methods": {"on_each_member's_sign": {"agree": 3, "disagree": 0}, "on_each_pair's_order": {"agree": 3, "disagree": 0}}, "HSE06 against r²SCAN": {"on_each_member's_sign": {"agree": 3, "disagree": 0}, "on_each_pair's_order": {"agree": 3, "disagree": 0}, "mean_difference": 0.0767, "mean_absolute_difference_as_percent_of_the_mean_size": 5.0, "mean_absolute_difference_in_changes_between_members_as_percent_of_their_mean_size": 0.9}, "PBEsol against r²SCAN": {"on_each_member's_sign": {"agree": 3, "disagree": 0}, "on_each_pair's_order": {"agree": 3, "disagree": 0}, "mean_difference": -0.107, "mean_absolute_difference_as_percent_of_the_mean_size": 7.0, "mean_absolute_difference_in_changes_between_members_as_percent_of_their_mean_size": 0.6}}}, {"quantity": "shift from the substrate's own line, of a surface atom that the species has changed, in eV", "methods_and_checks": ["Plane-wave PAW DFT in VASP 6.6.1, as the difference of total energies with and without a core hole, corrected on a surface for the hole's periodic images. Each functional takes the same structure, which r²SCAN+rVV10 in our DFT code relaxed, mostly from a learned potential's proposal. Each element's binding energies are tied to one measured line, so the functionals' agreement on their size shows little, and it's their changes between members that test them. The runs have a frozen core, and on our test molecules r²SCAN's 2p shifts of Al, Si, P and S were on average 6 to 7% larger than all-electron PySCF's, by up to 0.6 eV, and some metals' were off by as large a share or more. A small shift whose initial- and final-state parts nearly cancel can be off by a larger one. A member with unlike atoms of an element gives the sort that its note names. Unless the quantity names an element, that atom can be of another element from one member to the next, as the one that binds comes first. Outside metals each face has its own zero, its vacuum level, so a change of binding energy between faces includes that of their potentials, and spectra wouldn't show it as it stands. Members can differ in their site and coverage, and their own records have the known errors."], "members": [{"member": "ZrCl4", "note": "2p3/2 of surface Zn bonded to 3 O, and to Cl of the species; its sort is unchecked against measurements", "r²SCAN": 0.57, "HSE06": 0.58, "PBEsol": 0.53}, {"member": "Zr(NMe2)4", "note": "2p3/2 of surface Zn bonded to 3 O, and to N of the species; its own record has a doubt; its sort is unchecked against measurements", "r²SCAN": 0.29, "HSE06": 0.3, "PBEsol": 0.28}, {"member": "ZrCp(NMe2)3", "note": "2p3/2 of surface Zn bonded to 3 O, and to N of the species; its sort is unchecked against measurements", "r²SCAN": -0.02, "HSE06": -0.04, "PBEsol": 0.0}], "agreement": {"margin": 0.1, "all methods": {"on_each_member's_sign": {"agree": 2, "disagree": 0, "too_close_to_tell": 1}, "on_each_pair's_order": {"agree": 3, "disagree": 0}}, "HSE06 against r²SCAN": {"on_each_member's_sign": {"agree": 2, "disagree": 0, "too_close_to_tell": 1}, "on_each_pair's_order": {"agree": 3, "disagree": 0}, "mean_difference": 0.0, "mean_absolute_difference_as_percent_of_the_mean_size": 4.5, "mean_absolute_difference_in_changes_between_members_as_percent_of_their_mean_size": 5.1}, "PBEsol against r²SCAN": {"on_each_member's_sign": {"agree": 2, "disagree": 0, "too_close_to_tell": 1}, "on_each_pair's_order": {"agree": 3, "disagree": 0}, "mean_difference": -0.01, "mean_absolute_difference_as_percent_of_the_mean_size": 8.0, "mean_absolute_difference_in_changes_between_members_as_percent_of_their_mean_size": 10.2}}}, {"quantity": "N 1s binding energy from the clean face's vacuum level, in eV", "methods_and_checks": ["Plane-wave PAW DFT in VASP 6.6.1, as the difference of total energies with and without a core hole, corrected on a surface for the hole's periodic images. Each functional takes the same structure, which r²SCAN+rVV10 in our DFT code relaxed, mostly from a learned potential's proposal. Each element's binding energies are tied to one measured line, so the functionals' agreement on their size shows little, and it's their changes between members that test them. The runs have a frozen core, and on our test molecules r²SCAN's 2p shifts of Al, Si, P and S were on average 6 to 7% larger than all-electron PySCF's, by up to 0.6 eV, and some metals' were off by as large a share or more. A small shift whose initial- and final-state parts nearly cancel can be off by a larger one. A member with unlike atoms of an element gives the sort that its note names. Unless the quantity names an element, that atom can be of another element from one member to the next, as the one that binds comes first. Outside metals each face has its own zero, its vacuum level, so a change of binding energy between faces includes that of their potentials, and spectra wouldn't show it as it stands. Members can differ in their site and coverage, and their own records have the known errors."], "members": [{"member": "Zr(NMe2)4", "note": "1s of N in Zr(NMe2)4, bonded to 2 C and Zr, and to Ga of the surface; its own record has a doubt; its sort is unchecked against measurements", "r²SCAN": 404.0, "HSE06": 404.12, "PBEsol": 404.12}, {"member": "ZrCp(NMe2)3", "note": "1s of N in ZrCp(NMe2)3, bonded to 2 C and Zr, and to Ga of the surface; its sort is unchecked against measurements", "r²SCAN": 404.04, "HSE06": 404.16, "PBEsol": 404.14}], "agreement": {"margin": 0.1, "all methods": {"on_each_member's_sign": {"agree": 2, "disagree": 0}, "on_each_pair's_order": {"agree": 0, "disagree": 0, "too_close_to_tell": 1}}, "HSE06 against r²SCAN": {"on_each_member's_sign": {"agree": 2, "disagree": 0}, "on_each_pair's_order": {"agree": 0, "disagree": 0, "too_close_to_tell": 1}, "mean_difference": 0.12, "mean_absolute_difference_as_percent_of_the_mean_size": 0.0, "mean_absolute_difference_in_changes_between_members_as_percent_of_their_mean_size": null}, "PBEsol against r²SCAN": {"on_each_member's_sign": {"agree": 2, "disagree": 0}, "on_each_pair's_order": {"agree": 0, "disagree": 0, "too_close_to_tell": 1}, "mean_difference": 0.11, "mean_absolute_difference_as_percent_of_the_mean_size": 0.0, "mean_absolute_difference_in_changes_between_members_as_percent_of_their_mean_size": null}}}, {"quantity": "C 1s binding energy from the clean face's vacuum level, in eV", "methods_and_checks": ["Plane-wave PAW DFT in VASP 6.6.1, as the difference of total energies with and without a core hole, corrected on a surface for the hole's periodic images. Each functional takes the same structure, which r²SCAN+rVV10 in our DFT code relaxed, mostly from a learned potential's proposal. Each element's binding energies are tied to one measured line, so the functionals' agreement on their size shows little, and it's their changes between members that test them. The runs have a frozen core, and on our test molecules r²SCAN's 2p shifts of Al, Si, P and S were on average 6 to 7% larger than all-electron PySCF's, by up to 0.6 eV, and some metals' were off by as large a share or more. A small shift whose initial- and final-state parts nearly cancel can be off by a larger one. A member with unlike atoms of an element gives the sort that its note names. Unless the quantity names an element, that atom can be of another element from one member to the next, as the one that binds comes first. Outside metals each face has its own zero, its vacuum level, so a change of binding energy between faces includes that of their potentials, and spectra wouldn't show it as it stands. Members can differ in their site and coverage, and their own records have the known errors."], "members": [{"member": "Zr(NMe2)4", "note": "1s of C in Zr(NMe2)4, bonded to 3 H and N; its own record has a doubt; its sort is unchecked against measurements", "r²SCAN": 291.27, "HSE06": 291.36, "PBEsol": 291.17}, {"member": "ZrCp(NMe2)3", "note": "1s of C in ZrCp(NMe2)3, bonded to 3 H and N; its sort is unchecked against measurements", "r²SCAN": 291.03, "HSE06": 291.09, "PBEsol": 290.93}], "agreement": {"margin": 0.1, "all methods": {"on_each_member's_sign": {"agree": 2, "disagree": 0}, "on_each_pair's_order": {"agree": 1, "disagree": 0}}, "HSE06 against r²SCAN": {"on_each_member's_sign": {"agree": 2, "disagree": 0}, "on_each_pair's_order": {"agree": 1, "disagree": 0}, "mean_difference": 0.075, "mean_absolute_difference_as_percent_of_the_mean_size": 0.0, "mean_absolute_difference_in_changes_between_members_as_percent_of_their_mean_size": 12.5}, "PBEsol against r²SCAN": {"on_each_member's_sign": {"agree": 2, "disagree": 0}, "on_each_pair's_order": {"agree": 1, "disagree": 0}, "mean_difference": -0.1, "mean_absolute_difference_as_percent_of_the_mean_size": 0.0, "mean_absolute_difference_in_changes_between_members_as_percent_of_their_mean_size": 0.0}}}]}